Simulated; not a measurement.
{"formula": "YV6Sn4", "space_group": "R-3m", "property": "orbital make-up of the electronic states", "method": {"name": "r²SCAN, with Löwdin's projections of the states", "program": "our DFT code", "known_error": "In our tests on 61 crystals, our DFT code and VASP agreed within 0.05 eV on a centre and 1 point on a share nine times in ten, but another choice of orbitals often changes a share by 10 to 60% of itself, and typically moves a centre by 0.1 eV, or by 0.3 for an early metal's d and 0.7 for a metal's p."}, "notes": ["Our DFT code projects the states on free atoms' orbitals, made orthogonal by Löwdin's method, and our own script averages over energy, so counts and shares are approximate.", "A shell's centre is the mean energy of the middle 80% of its filled states, over all its element's atoms, and its marks are the means around their 10% and 90% points. Its count includes its share of the bonds, so a formally empty shell has one too.", "Energies are from the Fermi level, and states are counted down to −17 eV. A shell may have gaps between its marks, so its centre is a mean and needn't be a level. Weight in a distant band can pull a mark far out, and the centre too.", "Densities of states are of both spins, and are converged to about 5%, except beside narrow peaks and in dips. Those at the Fermi level are averaged over about 0.1 eV, so beside a steep edge they take in its tail.", "The rest of the states lies in shells that aren't named, such as most elements' outer s, or in no orbital, as between the atoms. Most metals' empty p shells aren't projected on, so their neighbours' counts and shares take in part of that weight.", "The d shell of Y is wide enough to take in part of the neighbours' states, so its weight in the filled states and at the Fermi level can be too high.", "These states are calculated without spin–orbit coupling, which would split Sn 5p.", "The remaining notes are on the crystal's structure and ground state.", "r²SCAN can give a metal moments that are too large, or that the real one lacks, and can choose the wrong order."], "caution": "The crystal's structure or ground state is in some doubt; see the notes after the results.", "structure": {"cell": {"a": 5.574, "c": 22.106}, "sites": [["Y", "3a", 0, 0, 0], ["V", "18h", 0.1514, 0.8486, 0.4393], ["Sn", "6c", 0, 0, 0.1315], ["Sn", "6c", 0, 0, 0.3292]], "relaxed_in": "r²SCAN", "starting_structure": "a calculated one from the Open Quantum Materials Database"}, "values": {"filled_shells": {"Y 4d": {"electrons_per_atom": 2.4, "centre_eV": -2.45, "lower_mark_eV": -7.3, "upper_mark_eV": -0.6}, "V 3d": {"electrons_per_atom": 4.0, "centre_eV": -1.49, "lower_mark_eV": -3.4, "upper_mark_eV": -0.5}, "Sn 5s": {"electrons_per_atom": 1.4, "centre_eV": -8.04, "lower_mark_eV": -9.6, "upper_mark_eV": -4.4}, "Sn 5p": {"electrons_per_atom": 3.1, "centre_eV": -3.03, "lower_mark_eV": -5.7, "upper_mark_eV": -1.2}}, "states_at_the_fermi_level_per_eV_per_atom": 0.42, "mean_states_per_eV_per_atom_in_ranges_from_the_fermi_level": {"−1.5 to 0 eV": 1.05, "−0.3 to 0 eV": 0.5, "0 to 0.3 eV": 0.38, "0 to 1.5 eV": 0.91}, "shares_at_the_fermi_level_percent": {"V 3d": 82, "Sn 5p": 8, "Y 4d": 5, "Sn 5s": 1, "the rest": 5}, "states_at_the_fermi_level_per_eV_per_atom_of_its_element": {"Y 4d": 0.24, "V 3d": 0.62, "Sn 5s": 0.006, "Sn 5p": 0.086}}, "ground_state": {"method": "r²SCAN", "program": "our DFT code", "energy_above_hull_meV_per_atom": 35, "magnetic_order": "antiferromagnetic", "kind_of_order_is_decided_in_this_method": false}, "notes_on_the_results": {"notes": ["Within 1.5 eV of the Fermi level the density of states, per eV and atom and averaged over about 0.1 eV, is highest (1.60) at +1.45 eV. Within 1.5 eV of the Fermi level it is lowest (0.36) at +0.15 eV.", "The remaining notes are on the crystal's structure and ground state.", "The magnetic order is undecided, since the lowest states are too close to rank with confidence.", "In its magnetic order, a distortion strains the crystal by up to 1.0% and shifts atoms by up to 0.08 Å, which is averaged out in the structure that is given."]}, "run_times": {"this_property": ["Our DFT code, r²SCAN single point with density of states (11 atoms, 320 k-points, 1,764-point k-mesh for the density of states, spin-polarised): 3.6 min on 16 vCPUs (AMD EPYC)."]}}